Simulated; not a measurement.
{"formula": "ZrO2", "space_group": "P4_2/nmc", "property": "relaxed structure and ground state", "method": {"name": "PBEsol", "program": "dft", "in_general": "The crystal is relaxed with density functional theory in a plane-wave PAW code, using PBEsol, a GGA functional, with spin. DFT starts from a learned potential's guess (PET-MAD or PET-OMat) where that lies near the starting structure, and from the starting structure too where the guess goes far. A few collinear magnetic orders are tried wherever a moment survives, and the relaxation keeps the starting symmetry unless such an order lowers it. All this is at 0 K, for perfectly ordered crystals, without zero-point energy, spin–orbit coupling, a Hubbard U or long-range dispersion forces."}, "structure": {"origin_choice": 2, "cell": {"a": 3.584, "c": 5.179}, "sites": [["Zr", "2a", 0.75, 0.25, 0.75], ["O", "4d", 0.25, 0.25, 0.0488]], "relaxed_in": "PBEsol", "starting_structure": "a calculated one from the Materials Project", "before_relaxation": {"space_group": "P4_2/nmc", "origin_choice": 2, "cell": {"a": 3.6, "c": 5.225}, "sites": [["Zr", "2a", 0.75, 0.25, 0.75], ["O", "4d", 0.25, 0.25, 0.0518]]}}, "values": {"volume_Å3_per_atom": 11.09, "density_g_per_cm3": 6.15, "formation_energy_eV_per_atom": -3.496, "band_gap_eV": 4.0, "least_direct_gap_eV": 4.12, "magnetic_order": "none"}, "notes_on_the_results": {"notes": ["Relaxed ZrO₂: space group P4_2/nmc, 6 atoms in the primitive cell, 11.09 Å³ per atom, 6.15 g/cm³", "Neighbours: Zr has 8 O (4 at 2.07 and 4 at 2.37 Å) [distorted ZrO₈ cube]. O has 4 Zr (2 at 2.07 and 2 at 2.37 Å, the nearest two 120° apart). The shortest Zr–Zr distance is 3.58 Å.", "Formation energy: −3.496 eV per atom, from hcp Zr (space group P6_3/mmc) and O₂ molecules.", "Magnetism: no moments survive from a start with parallel spins.", "Band gap (PBEsol): 4.00 eV, indirect, from a point near k = (0.25, 0.17, 0) to Γ. The least direct gap is 4.12 eV, at Γ. Here k is in the reciprocal axes of the conventional cell."]}, "run_times": {"this_calculation": ["PBEsol single point, 2 runs (6 atoms): 2 s (150 k-points, spin-polarised) and 2 s (576 k-points) on 4 vCPUs (AMD EPYC).", "PBEsol relaxation (6 atoms, 150 k-points, 6 steps): 3 s on 4 vCPUs (AMD EPYC).", "PBEsol single point with band energies, 3 runs (6 atoms, 150 k-points): from 1 s (bands at 16 k-points) to 2 s (bands at 90 k-points) on 4 vCPUs (AMD EPYC), summing to 4 s.", "Together these used 44 vCPU-seconds."]}}